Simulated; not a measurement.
{"material": "amorphous SiO₂/largely crystalline HfO₂ with an oxide layer of 75% W and 25% Yb", "family": "dipole layers between amorphous silica and largely crystalline hafnia", "design": {"dopant": "W", "codopant": "Yb", "share": 25}, "added_cations_1e14_per_cm2": {"W": 5.44, "Yb": 1.81}, "method": "Learned potentials made this structure. NEP89 quenched the two films, and PET-MAD relaxed them, and then, with every mass set to 25 u, melted the middle of the stack at 5000 K, held it at 3200 K for 4.5 ps, cooled it to 1400 K in 9 ps and then to 100 K, and relaxed it. r²SCAN in VASP at 420 eV (PAW, Γ point, dipole correction) then relaxed it for up to 12 steps, towards 0.12 eV/Å. Atoms tagged 0 stayed where the potentials put them, and those tagged 2 moved as one body. A threshold shift is the vacuum step of a blank, which is the same stack with a layer of HfO₂, less this stack's. The learned potential is poor for open 4f shells, so it melted Lu in place of Yb, and only the DFT relaxation tells the two apart. There Yb is trivalent, with its 4f electrons held in the core, so their levels are left out of the gap. Our DFT code has no PAW file of Eu, Gd or Yb with 4f in the core, so VASP calculated these cells. The undoped ones are our DFT code's.", "check_against_measurements": "This method missed its check: for six elements, differences between mean shifts were 0.32 V off, where 0.25 was allowed and predicting no change gives 0.44. That supports a large change's direction, and not its size. The other quantities are unchecked. No measured shift was compared for W. No measured shift was compared for Yb.", "limits": "There is no silicon channel, gate metal or fixed charge, and the layer was put at the interface by hand. The potentials have no explicit long-range electrostatics. PET-MAD's energies favour large dipoles more than r²SCAN's do, so it probably exaggerates differences between layers. The slab's free faces can set its gap. The melt's height is fixed by an assumed volume for each oxide, which the added thickness mostly repeats.", "note": "This is one small glass. Its step scatters from glass to glass by 0.6 to 1.2 V, depending on the layer, so only the mean of many is a prediction. A state's shares are of its weight inside VASP's PAW spheres, and another division would give other shares.", "zero_of_the_shifts": "The blank only adds HfO₂ to HfO₂, which should shift nothing, yet its vacuum step lies 0.26 ± 0.05 V from that of the stack with no layer, for an unknown cause. So the zero of these shifts is unsure by about that much, and those from the blank were mostly more negative than the measured ones. This layer's mean shift is negative from the blank and positive from the stack with no layer, so the calculation doesn't show which way it moves a threshold.", "threshold_shift_of_all_cells_V": {"mean": -0.183, "standard_error": 0.09, "cells": 126, "mean_from_the_stack_with_no_layer": 0.083}, "r2SCAN": {"vacuum_step_hafnia_less_silica_eV": -1.687, "slab_gap_eV": 3.764, "highest_filled_state_shares": {"O": 0.95, "Si": 0.0, "Hf": 0.01, "Yb": 0.01, "W": 0.02}, "lowest_empty_state_shares": {"O": 0.17, "Si": 0.0, "Hf": 0.05, "Yb": 0.06, "W": 0.71}, "threshold_shift_V": 0.711, "largest_force_left_eV_per_angstrom": 0.158, "dopants": {"W": {"effective_coordination_number": 4.06, "oxygen_bond_angstrom": 1.809, "share_of_its_oxygens_on_Si": 0.04, "share_of_its_oxygens_on_Hf": 0.42}, "Yb": {"effective_coordination_number": 6.51, "oxygen_bond_angstrom": 2.235, "share_of_its_oxygens_on_Si": 0.0, "share_of_its_oxygens_on_Hf": 0.5}}, "Si_O_Si_bridges": 47, "oxygens_on_one_Si": 2, "O_O_bonds": 0}, "structure_from_the_learned_potentials": {"cell_angstrom": [10.5, 10.5, 31.0], "elements": "O O O O O O Si O Si Si Si O O O O O Si Si Si O O O O O O Si Si Si O O O Si O O O O Si O O O O Si O O O O Si Si O O Si Si O O Si O O O O O Si Si Si Si O O O Si O O O Si O O Hf O O Hf O Hf O O O Hf O Hf O O O O Hf O Hf Hf Hf Hf O O O O O O Hf O O O Hf O Hf O O O O Hf O O Hf Hf O O O Hf O O Hf O Hf O O O Hf Hf O O O Hf Hf O O O O Hf O O Yb O O O O W W O O O O W W O O O O O O O O O O O O O Yb W W", "tags": "10111001101101000101001001100010000101111001000010001111001111100101010121112212222122111221211121121122211112112222121221122112211122122111222111111111111111111111111111111", "positions_angstrom": [[7.884, 2.608, 10.156], [5.072, 6.774, 6.746], [5.895, 5.782, 10.055], [9.693, 4.91, 10.11], [10.04, 6.255, 12.629], [7.881, 7.636, 6.409], [1.552, 8.604, 6.752], [5.729, 8.271, 10.884], [4.307, 5.378, 9.998], [4.148, 9.952, 6.584], [8.015, 10.436, 11.919], [3.514, 6.384, 11.016], [2.979, 3.093, 6.653], [3.698, 2.166, 12.614], [3.766, 5.393, 8.476], [9.77, 1.144, 8.841], [4.413, 2.364, 6.885], [5.445, 8.809, 12.392], [8.202, 1.289, 9.245], [4.043, 3.884, 10.573], [1.189, 4.68, 8.235], [5.832, 3.13, 6.577], [1.781, 0.391, 12.352], [2.469, 7.542, 7.616], [9.342, 5.638, 5.688], [0.772, 7.18, 13.369], [3.376, 0.651, 12.123], [9.357, 4.074, 6.135], [6.7, 7.83, 8.601], [0.802, 9.751, 7.615], [0.537, 6.814, 10.286], [0.252, 5.694, 9.096], [4.373, 0.968, 6.037], [9.897, 6.681, 8.096], [2.63, 5.498, 6.153], [8.181, 7.024, 10.757], [3.447, 0.871, 9.038], [7.827, 1.433, 12.508], [0.67, 9.875, 10.205], [6.05, 3.226, 12.046], [8.476, 4.002, 12.409], [7.42, 2.819, 6.857], [1.883, 1.278, 8.855], [7.008, 4.04, 14.831], [0.444, 3.66, 6.047], [4.423, 2.023, 8.473], [1.805, 4.212, 6.778], [0.62, 0.262, 8.854], [6.946, 9.46, 12.681], [3.784, 10.035, 8.177], [9.432, 7.019, 6.556], [6.34, 7.835, 7.023], [4.363, 9.994, 12.705], [4.216, 4.82, 12.992], [6.675, 7.221, 10.095], [1.025, 8.444, 12.419], [8.34, 2.939, 5.449], [7.462, 1.465, 7.79], [10.418, 8.145, 17.906], [3.758, 0.584, 10.56], [4.47, 3.487, 12.095], [9.626, 6.282, 11.035], [3.68, 6.328, 12.647], [3.541, 6.37, 7.201], [8.438, 3.956, 7.533], [7.81, 0.041, 10.262], [2.795, 9.296, 5.879], [7.56, 2.819, 11.731], [5.598, 9.187, 6.459], [9.57, 10.098, 12.249], [0.24, 7.899, 6.012], [0.621, 9.865, 11.818], [7.821, 3.061, 23.533], [8.633, 4.809, 21.788], [2.303, 6.52, 21.395], [9.052, 2.985, 19.969], [7.82, 10.062, 23.534], [3.982, 1.308, 24.03], [6.513, 1.035, 21.437], [1.317, 6.556, 25.126], [7.865, 1.31, 25.491], [10.349, 6.558, 23.732], [10.348, 3.058, 23.734], [7.676, 2.847, 21.449], [2.612, 4.807, 25.502], [1.317, 3.056, 25.126], [9.052, 8.285, 21.884], [3.758, 1.363, 21.892], [3.159, 4.772, 18.06], [7.864, 4.809, 25.489], [6.572, 3.056, 25.12], [3.702, 8.248, 21.936], [9.234, 4.808, 24.018], [2.364, 3.118, 21.422], [10.16, 6.74, 16.552], [7.841, 10.037, 21.456], [0.171, 1.307, 25.546], [0.997, 4.666, 21.614], [9.548, 5.146, 15.161], [5.425, 1.306, 25.551], [5.983, 6.227, 20.655], [6.06, 3.306, 20.503], [1.318, 10.056, 25.126], [0.17, 4.808, 25.548], [2.571, 6.56, 23.544], [0.903, 6.418, 19.902], [10.077, 4.848, 20.117], [9.063, 1.27, 21.857], [4.983, 1.491, 20.023], [10.347, 10.057, 23.735], [1.275, 8.526, 21.202], [3.59, 2.917, 19.886], [5.095, 10.057, 23.739], [6.571, 6.556, 25.119], [2.612, 1.31, 25.503], [5.424, 8.306, 25.551], [4.969, 8.063, 20.241], [9.235, 1.307, 24.018], [1.212, 1.355, 21.361], [2.57, 3.062, 23.543], [7.822, 6.561, 23.533], [7.658, 6.72, 21.477], [8.867, 6.605, 19.874], [2.612, 8.309, 25.5], [3.984, 8.307, 24.029], [5.629, 3.538, 17.85], [10.264, 8.148, 19.854], [5.424, 4.807, 25.551], [7.864, 8.308, 25.488], [10.166, 5.027, 17.958], [2.511, 10.128, 21.397], [10.28, 1.328, 19.895], [0.17, 8.306, 25.548], [5.095, 3.057, 23.739], [4.667, 5.041, 15.758], [6.572, 10.056, 25.12], [9.235, 8.307, 24.018], [5.37, 8.041, 16.013], [6.51, 8.523, 21.537], [5.548, 6.45, 18.018], [5.096, 6.556, 23.737], [3.982, 4.806, 24.03], [2.57, 10.063, 23.544], [3.593, 4.833, 21.834], [4.785, 4.776, 19.571], [6.795, 1.006, 18.878], [8.045, 6.938, 16.73], [6.399, 8.716, 18.876], [3.303, 8.583, 17.75], [8.241, 5.026, 13.978], [2.769, 10.305, 17.886], [1.018, 3.332, 19.337], [4.739, 7.494, 13.112], [7.482, 6.529, 13.715], [4.102, 10.002, 20.132], [1.443, 4.29, 17.659], [5.576, 3.53, 16.066], [4.551, 2.305, 15.483], [1.976, 0.176, 16.434], [7.581, 9.632, 16.808], [1.502, 0.022, 19.268], [0.238, 7.561, 14.822], [3.547, 6.693, 19.854], [2.243, 6.46, 13.408], [7.212, 1.97, 16.283], [9.264, 10.039, 19.955], [1.458, 3.065, 16.501], [4.127, 0.963, 18.069], [9.509, 1.198, 17.882], [1.56, 5.924, 16.579], [3.644, 6.598, 16.83], [6.567, 7.805, 17.27], [7.808, 0.799, 17.442]]}, "structure_after_r2SCAN": {"cell_angstrom": [10.5, 10.5, 31.0], "elements": "O O O O O O Si O Si Si Si O O O O O Si Si Si O O O O O O Si Si Si O O O Si O O O O Si O O O O Si O O O O Si Si O O Si Si O O Si O O O O O Si Si Si Si O O O Si O O O Si O O Hf O O Hf O Hf O O O Hf O Hf O O O O Hf O Hf Hf Hf Hf O O O O O O Hf O O O Hf O Hf O O O O Hf O O Hf Hf O O O Hf O O Hf O Hf O O O Hf Hf O O O Hf Hf O O O O Hf O O Yb O O O O W W O O O O W W O O O O O O O O O O O O O Yb W W", "tags": "10111001101101000101001001100010000101111001000010001111001111100101010121112212222122111221211121121122211112112222121221122112211122122111222111111111111111111111111111111", "positions_angstrom": [[7.891, 2.612, 10.152], [5.072, 6.774, 6.746], [5.911, 5.783, 10.051], [9.708, 4.904, 10.115], [10.06, 6.242, 12.649], [7.881, 7.636, 6.409], [1.552, 8.604, 6.752], [5.762, 8.272, 10.891], [4.325, 5.372, 9.994], [4.148, 9.952, 6.584], [8.02, 10.453, 11.931], [3.529, 6.379, 11.007], [2.979, 3.093, 6.653], [3.756, 2.148, 12.613], [3.766, 5.393, 8.476], [9.77, 1.144, 8.841], [4.413, 2.364, 6.885], [5.47, 8.798, 12.402], [8.202, 1.289, 9.245], [4.071, 3.875, 10.566], [1.189, 4.68, 8.235], [5.832, 3.13, 6.577], [1.804, 0.387, 12.353], [2.469, 7.542, 7.616], [9.342, 5.638, 5.688], [0.791, 7.182, 13.398], [3.399, 0.64, 12.124], [9.357, 4.074, 6.135], [6.7, 7.83, 8.601], [0.802, 9.751, 7.615], [0.544, 6.814, 10.286], [0.252, 5.694, 9.096], [4.373, 0.968, 6.037], [9.897, 6.681, 8.096], [2.63, 5.498, 6.153], [8.197, 7.014, 10.771], [3.447, 0.871, 9.038], [7.811, 1.452, 12.508], [0.667, 9.884, 10.214], [6.088, 3.292, 12.048], [8.537, 4.014, 12.383], [7.42, 2.819, 6.857], [1.883, 1.278, 8.855], [7.18, 3.97, 14.827], [0.444, 3.66, 6.047], [4.423, 2.023, 8.473], [1.805, 4.212, 6.778], [0.62, 0.262, 8.854], [6.962, 9.464, 12.694], [3.784, 10.035, 8.177], [9.432, 7.019, 6.556], [6.34, 7.835, 7.023], [4.373, 9.971, 12.697], [4.197, 4.806, 12.99], [6.695, 7.219, 10.096], [0.987, 8.451, 12.446], [8.34, 2.939, 5.449], [7.462, 1.465, 7.79], [10.617, 8.01, 17.984], [3.769, 0.582, 10.558], [4.498, 3.485, 12.092], [9.643, 6.274, 11.046], [3.695, 6.32, 12.638], [3.541, 6.37, 7.201], [8.438, 3.956, 7.533], [7.814, 0.045, 10.271], [2.795, 9.296, 5.879], [7.586, 2.847, 11.729], [5.598, 9.187, 6.459], [9.578, 10.133, 12.26], [0.24, 7.899, 6.012], [0.624, 9.878, 11.829], [7.979, 2.909, 23.558], [8.806, 4.663, 21.823], [2.485, 6.372, 21.438], [9.255, 2.842, 20.027], [7.978, 9.91, 23.559], [4.14, 1.155, 24.056], [6.704, 0.886, 21.441], [1.475, 6.404, 25.151], [8.022, 1.157, 25.516], [10.507, 6.406, 23.757], [10.506, 2.906, 23.759], [7.863, 2.703, 21.478], [2.77, 4.655, 25.527], [1.475, 2.904, 25.151], [9.216, 8.139, 21.928], [3.93, 1.224, 21.933], [3.345, 4.63, 18.062], [8.022, 4.657, 25.514], [6.729, 2.904, 25.146], [3.882, 8.083, 21.962], [9.392, 4.655, 24.043], [2.548, 2.98, 21.467], [10.318, 6.64, 16.613], [8.014, 9.886, 21.492], [0.329, 1.155, 25.572], [1.167, 4.493, 21.634], [9.71, 5.092, 15.186], [5.583, 1.154, 25.577], [6.146, 6.091, 20.693], [6.254, 3.164, 20.53], [1.475, 9.904, 25.152], [0.328, 4.656, 25.573], [2.729, 6.408, 23.57], [1.065, 6.28, 19.982], [10.246, 4.71, 20.154], [9.227, 1.12, 21.901], [5.167, 1.363, 20.076], [10.505, 9.904, 23.76], [1.46, 8.402, 21.237], [3.786, 2.796, 19.942], [5.253, 9.905, 23.764], [6.729, 6.404, 25.145], [2.77, 1.158, 25.528], [5.582, 8.154, 25.576], [5.123, 7.904, 20.247], [9.392, 1.155, 24.044], [1.39, 1.224, 21.401], [2.727, 2.909, 23.568], [7.98, 6.409, 23.558], [7.817, 6.578, 21.51], [9.04, 6.466, 19.93], [2.77, 8.157, 25.525], [4.142, 8.154, 24.054], [5.828, 3.475, 17.864], [10.437, 7.998, 19.918], [5.582, 4.654, 25.576], [8.021, 8.156, 25.513], [10.331, 4.929, 18.004], [2.674, 10.0, 21.438], [10.458, 1.177, 19.932], [0.328, 8.153, 25.573], [5.253, 2.905, 23.764], [4.841, 4.952, 15.754], [6.729, 9.904, 25.146], [9.393, 8.155, 24.043], [5.504, 7.914, 16.018], [6.69, 8.381, 21.519], [5.699, 6.37, 18.077], [5.254, 6.404, 23.762], [4.14, 4.654, 24.055], [2.727, 9.911, 23.569], [3.761, 4.678, 21.898], [4.988, 4.637, 19.588], [6.973, 0.919, 18.887], [8.221, 6.857, 16.825], [6.528, 8.644, 18.909], [3.588, 8.405, 17.957], [8.394, 5.02, 13.99], [3.017, 10.136, 17.987], [1.202, 3.196, 19.343], [4.77, 7.47, 13.109], [7.591, 6.527, 13.831], [4.258, 9.87, 20.192], [1.608, 4.169, 17.691], [5.761, 3.435, 16.072], [4.716, 2.202, 15.507], [2.275, -0.091, 16.474], [7.706, 9.537, 16.827], [1.693, -0.087, 19.312], [0.303, 7.511, 14.879], [3.713, 6.5, 19.913], [2.255, 6.462, 13.385], [7.391, 1.898, 16.297], [9.448, 9.894, 20.005], [1.569, 2.97, 16.481], [4.346, 0.85, 18.146], [9.703, 1.087, 17.94], [1.723, 5.847, 16.635], [3.822, 6.477, 16.861], [6.714, 7.738, 17.296], [7.995, 0.714, 17.454]]}, "run_times": ["melt and quench of 2 cells with the learned potential PET-MAD, 64 runs (173 atoms): 2,274 to 6,916 s each on 4 vCPUs (AMD EPYC, Intel Xeon).", "r²SCAN relaxation in VASP, 128 runs (173 atoms): 1,358 to 14,206 s each on 16 vCPUs (AMD EPYC, Intel Xeon).", "HSE06 single point in VASP, 4 runs (173 atoms): 2,264 to 3,886 s each on 16 vCPUs (AMD EPYC, Intel Xeon)."]}